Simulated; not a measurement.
{"formula": "Fe8Co2Ni", "space_group": "C2/m", "property": "electric field gradients and quadrupole couplings", "method": {"name": "r²SCAN", "program": "our DFT code", "known_error": "In our tests on 74 crystals, none a known magnet or with a U, 83 quadrupole couplings lay typically 10% from the measured ones, but small ones can be far off, and in four salts with nearly degenerate d orbitals Fe's Mössbauer splittings were mostly 1.6 to 3 times too large."}, "notes": ["The gradients are for atoms at rest. Vzz is the tensor's principal value of largest size. A coupling is the size of eQVzz/h, for the isotope's tabulated quadrupole moment Q (Stone, IAEA, INDC(NDS)-0833, 2021). A site's number counts its element's sites in the structure's order.", "The gradient at Ni is less sure than the known error says. In our repeats of gradients over 0.3 × 10²¹ V/m² that passed our other checks, our DFT code's and VASP's sizes differed by over a quarter at 17 of 48 sites of Ni and 12 of 44 of Ir, against 4% of all others.", "The gradients are those of the magnetic state, whose order, uneven filling of the orbitals or slight distortion can give a site a gradient or an asymmetry that the structure's symmetry forbids. Where it makes a site's atoms differ, the largest is given. An NQR line leaves out the hyperfine field of that order, which would split it.", "The remaining notes are on the crystal's structure and ground state.", "r²SCAN puts the magnetic metals Cr, Fe and Co too low in energy beside many of their compounds, so one that has been made can seem unstable, most of all where that element is among its competing phases.", "r²SCAN can give a metal moments that are too large, or that the real one lacks, and can choose the wrong order."], "caution": "Some of these results are doubtful; see the notes after them.", "structure": {"cell": {"a": 14.521, "b": 2.848, "c": 6.37, "beta": 105.43}, "sites": [["Fe", "4i", 0.0924, 0, 0.4559], ["Fe", "4i", 0.1824, 0, 0.9043], ["Fe", "4i", 0.3622, 0, 0.8176], ["Fe", "4i", 0.4549, 0, 0.2737], ["Co", "4i", 0.2718, 0, 0.3641], ["Ni", "2a", 0, 0, 0]], "relaxed_in": "r²SCAN", "starting_structure": "a calculated one from the Alexandria database"}, "values": {"sites": {"Fe1": {"Vzz_1e21_V_per_m2": 1.95, "asymmetry": 0.15}, "Fe2": {"Vzz_1e21_V_per_m2": 1.61, "asymmetry": 0.2}, "Fe3": {"Vzz_1e21_V_per_m2": 3.25, "asymmetry": 0.69}, "Fe4": {"Vzz_1e21_V_per_m2": 2.48, "asymmetry": 0.56}, "Co": {"Vzz_1e21_V_per_m2": -1.41, "asymmetry": 0.32, "Vzz_axis": "at 36° to its shortest bond (to Fe)", "isotope": "59Co", "quadrupole_coupling_size_MHz": 14.4, "highest_NQR_line_MHz": 3.04}, "Ni": {"Vzz_1e21_V_per_m2": 1.3, "asymmetry": 0.67, "isotope": "61Ni", "quadrupole_coupling_size_MHz": 5.08, "highest_NQR_line_MHz": 2.72}}}, "ground_state": {"method": "r²SCAN", "program": "our DFT code", "energy_above_hull_meV_per_atom": 25, "magnetic_order": "ferromagnetic"}, "notes_on_the_results": {"notes": ["By Löwdin's projections, Co's d orbitals hold 7.75 electrons, and dxy + dx²−y² − (dxz + dyz)/2 − dz² is −0.03, with z along the axis of Vzz. These counts move charge from anions to cations, so they compare only between sites with like neighbours, and to about 0.03 electron. A positive imbalance makes Vzz more positive, but uneven p orbitals, which aren't counted, often outweigh it.", "At Fe1, Fe2, Fe3, Fe4 and Ni, a coarser mesh of k-points may change the gradient by up to a quarter, or by 0.04 × 10²¹ V/m² where it is small."]}, "run_times": {"this_property": ["Our DFT code, r²SCAN single point with electric field gradients, 2 runs (11 atoms, spin-polarised): 54 s (756 k-points) and 7.6 min (1,728 k-points) on 16 vCPUs.", "Our DFT code, r²SCAN single point (11 atoms, 756 k-points, spin-polarised): 78 s on 16 vCPUs (AMD EPYC).", "Together these used 2.6 vCPU-hours."]}}